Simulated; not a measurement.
{"reaction": "ZnMe(nBu) → ZnMe + nBu", "what": "Loss of nBu from butyl(methyl)zinc as a radical, in the gas", "ligands": {"Me": "methyl", "nBu": "butyl"}, "about": "Each species is calculated as one uncharged molecule in vacuum, in its lowest form found, whatever its form in a real solid, liquid or vapour. Molecules are chosen to fill series, and some have never been made.", "series": ["Loss of X from ZnMeX as a radical, in the gas"], "method": {"program": "The DFT code, in Gaussian basis sets, with all electrons and scalar relativity (X2C).", "structures": "Shapes, conformers and spins were searched with the learned potential OrbMol-v2. The lowest few of each spin were then relaxed in PBE0-D3(BJ), which also gave the harmonic vibrations. That used x2c-TZVPPall on C and H, and the energies' basis on other atoms.", "energies": "Single points on those structures, each with a search for lower electronic states, in x2c-TZVPPall (quadruple zeta from K on) with added diffuse functions, and with no counterpoise correction. Open shells are unrestricted, and so is a singlet where that lowers it. Each species has the spin that is lowest in ωB97M-V, which is the main method. ωB97M(2) is a double hybrid.", "CCSD(T)": "On restricted Hartree–Fock orbitals, in x2c-TZVPPall, plus MP2's change on going to x2c-QZVPPall with added diffuse functions. Hf to Hg instead have cc-pwCVTZ-PP and cc-pwCVQZ-PP, with core potentials. The valence is correlated, with any shells just under it, and the rest is frozen. It isn't extrapolated to a complete basis.", "thermal_terms": "An ideal gas at 1 bar, of rigid rotors with PBE0-D3(BJ)'s unscaled harmonic vibrations. The entropy of modes under about 100 cm⁻¹ is damped by Grimme's formula. Only one conformer counts, so entropies and free energies of floppy molecules are rough. All the methods share these terms, and the spin–orbit shift.", "charges_and_bond_orders": "Intrinsic charges and spin populations come from the DFT code's own form of intrinsic atomic orbitals, and bond orders are Wiberg–Mayer indices in similar orbitals.", "spin_orbit_coupling": "Only degenerate radicals' first-order lowering is counted, from their PBE0 orbitals, or for a free atom from the DFT code's built-in PBE atom."}, "check_against_measurements": "Bonds like this one missed the check: ωB97M-V puts the first bonds of ZnEt2, CdMe2 and HgMe2 15 to 26% over their measured values, and CCSD(T) is high too. On 36 measured main-group bond enthalpies (nearly all to H, halogens or alkyls, and none of them to Ga or In), ωB97M-V is off by a mean of 10 kJ/mol (3.1%), and passes the marks that were set beforehand.", "check_of_the_search": "Of 139 random reactions that were searched again, with 2.5 times the effort and other random starts, 0 of 263 species and 2 of 32 saddles came out over 4 kJ/mol lower. The largest fall in a barrier was 41 kJ/mol (13%). The reaction enthalpies moved by a mean of 0.1 kJ/mol (0.04%). That leaves out 1 whose repeat hadn't ended.", "products_less_reactants": {"enthalpy_at_298_K_kJ_per_mol": {"ωB97M-V": 286.3, "PBE0-D3(BJ)": 272.0, "r²SCAN-D4": 263.3, "ωB97M(2)": 294.3, "CCSD(T)": 302.8}, "agreement": "The 5 values agree on its sign. They span 39 kJ/mol, or 14% of ωB97M-V's.", "its_parts_kJ_per_mol": {"ωB97M-V electronic energy": 298.7, "spin–orbit shift": 0.0, "PBE0-D3(BJ) zero-point energy": -14.7, "heating to 298 K": 2.3}, "PBE0-D3(BJ)_entropy_at_298_K_J_per_mol_K": 162, "ωB97M-V_Gibbs_energy_at_1_bar_kJ_per_mol": {"298 K": 238, "500 K": 203, "700 K": 168}, "D3(BJ)_dispersion's_part_of_PBE0's_value_kJ_per_mol": 7.6}, "the_broken_bond_in_PBE0-D3(BJ)": {"ligand": "nBu", "distances_Å": {"Zn–C": 1.942}, "bond_order": 0.55, "relaxed_force_constant_N_per_m": 216, "ligand's_intrinsic_charge_e": -0.57, "ligand's_Bader_charge_e": -0.39, "electronic_energy_to_part_the_unrelaxed_fragments_kJ_per_mol": 326, "their_relaxation_afterwards_kJ_per_mol": {"the rest": -3, "the ligand": -38}}, "ceilings_on_the_rate": {"method": "A rough ceiling, as no path was searched: the equilibrium constant, times the rate at which the two products would rejoin if every collision of hard spheres 5 Å across did so, and at most kT/h. A barrier to rejoining, a change of spin or the need to line up makes the real rate lower, perhaps by powers of ten. It's the forward rate alone, in the high-pressure limit, so a small molecule at a reactor's pressure can be far slower, and a surface far faster. The rates aren't checked against measurements, and an error of 10 kJ/mol changes one 8-fold at 300 °C. The methods share their entropies, whose error can be tenfold too, and isn't in the spread.", "200 °C": {"log10_of_the_rate_per_s": {"ωB97M-V": -13.1, "PBE0-D3(BJ)": -11.5, "r²SCAN-D4": -10.6, "ωB97M(2)": -14.0, "CCSD(T)": -14.9}, "spread_across_methods_in_powers_of_ten": 4.4, "in_ωB97M-V": {"set_by": "the products' parting", "ΔH_kJ_per_mol": 286, "log10_of_the_prefactor_of_exp(−ΔH/RT)_per_s": 18.4}}, "300 °C": {"log10_of_the_rate_per_s": {"ωB97M-V": -7.6, "PBE0-D3(BJ)": -6.3, "r²SCAN-D4": -5.5, "ωB97M(2)": -8.3, "CCSD(T)": -9.1}, "spread_across_methods_in_powers_of_ten": 3.6, "in_ωB97M-V": {"set_by": "the products' parting", "ΔH_kJ_per_mol": 285, "log10_of_the_prefactor_of_exp(−ΔH/RT)_per_s": 18.4}}, "400 °C": {"log10_of_the_rate_per_s": {"ωB97M-V": -3.7, "PBE0-D3(BJ)": -2.6, "r²SCAN-D4": -1.9, "ωB97M(2)": -4.3, "CCSD(T)": -5.0}, "spread_across_methods_in_powers_of_ten": 3.1, "in_ωB97M-V": {"set_by": "the products' parting", "ΔH_kJ_per_mol": 284, "log10_of_the_prefactor_of_exp(−ΔH/RT)_per_s": 18.4}}}, "species": [{"species": "ZnMe(nBu)", "name": "butyl(methyl)zinc", "formula": "C5H12Zn", "spin": "singlet", "starts_relaxed": {"by the learned potential": 32, "by DFT, until clearly higher": 3}, "in_PBE0-D3(BJ)": {"bonds_to_the_centre": [{"ligand": "Me", "count": 1, "distances_Å": {"Zn–C": 1.929}, "bond_order": 0.55, "relaxed_force_constant_N_per_m": 227, "ligand's_intrinsic_charge_e": -0.59}, {"ligand": "nBu", "count": 1, "distances_Å": {"Zn–C": 1.942}, "bond_order": 0.55, "relaxed_force_constant_N_per_m": 216, "ligand's_intrinsic_charge_e": -0.57}], "angles_degrees": {"C–Zn–C": [180]}, "centre's_charge_e": {"intrinsic": 1.16, "Bader": 0.81}, "dipole_moment_D": 0.23, "highest_filled_level_eV": -6.79, "orbital_gap_eV": 6.49, "zero_point_energy_kJ_per_mol": 410.9, "entropy_at_298_K_J_per_mol_K": 411, "strongest_harmonic_infrared_bands_[cm⁻¹,km/mol]": [[600, 44], [3009, 95], [3039, 59], [3070, 40], [3115, 87]], "atoms_Å": "Zn 0.000 0.000 0.000; C 0.554 0.411 -1.801; H 1.252 -0.339 -2.179; H 1.051 1.383 -1.851; H -0.302 0.440 -2.481; C 1.227 -3.808 2.537; C 0.417 -2.762 1.791; C 0.312 -1.439 2.533; C -0.555 -0.406 1.816; H 2.245 -3.457 2.722; H 0.776 -4.033 3.507; H 1.294 -4.743 1.977; H -0.591 -3.144 1.596; H 0.867 -2.589 0.804; H 1.322 -1.043 2.689; H -0.084 -1.637 3.537; H -0.583 0.527 2.389; H -1.592 -0.760 1.778"}}, {"species": "ZnMe", "name": "methylzinc", "formula": "CH3Zn", "spin": "doublet", "⟨S²⟩_in_ωB97M-V": 0.756, "starts_relaxed": {"by the learned potential": 16, "by DFT, until clearly higher": 3}, "in_PBE0-D3(BJ)": {"bonds_to_the_centre": [{"ligand": "Me", "count": 1, "distances_Å": {"Zn–C": 2.005}, "bond_order": 0.64, "relaxed_force_constant_N_per_m": 138, "ligand's_intrinsic_charge_e": -0.57}], "centre's_charge_e": {"intrinsic": 0.57, "Bader": 0.32}, "centre's_intrinsic_spin_population": 0.57, "dipole_moment_D": 0.25, "highest_filled_level_eV": -5.12, "orbital_gap_eV": 2.98, "zero_point_energy_kJ_per_mol": 89.6, "entropy_at_298_K_J_per_mol_K": 254, "strongest_harmonic_infrared_bands_[cm⁻¹,km/mol]": [[452, 9], [1099, 5], [1432, 8], [3048, 14], [3156, 14]], "atoms_Å": "Zn 0.000 0.000 0.000; C -0.576 1.167 -1.526; H -1.552 1.592 -1.293; H -0.636 0.559 -2.429; H 0.159 1.962 -1.656"}}, {"species": "nBu", "name": "butyl radical", "formula": "C4H9", "smiles": "[CH2]CCC", "spin": "doublet", "⟨S²⟩_in_ωB97M-V": 0.753}], "run_times": ["search over shapes, conformers and spins, with the learned potential OrbMol-v2, 3 runs (5 to 18 atoms): 18 to 90 s each on 4 vCPUs (AMD EPYC).", "PBE0-D3(BJ) relaxations and vibrations, in the DFT code (18 atoms): 179 s on 8 vCPUs (AMD EPYC).", "single points in four functionals, with PBE0's charges and bond orders, in the DFT code (18 atoms): 107 s on 8 vCPUs (AMD EPYC).", "PBE0-D3(BJ) relaxations and vibrations, in the DFT code, 2 runs (5 to 13 atoms): 25 to 45 s each on 4 vCPUs (AMD EPYC).", "single points in four functionals, with PBE0's charges and bond orders, in the DFT code, 2 runs (5 to 13 atoms): 32 to 35 s each on 4 vCPUs (AMD EPYC).", "CCSD(T) in a triple-zeta basis, and MP2 in a quadruple-zeta one, in the DFT code (18 atoms): 329 s on 16 vCPUs (AMD EPYC).", "CCSD(T) in a triple-zeta basis, and MP2 in a quadruple-zeta one, in the DFT code (5 atoms): 20 s on 4 vCPUs (AMD EPYC).", "CCSD(T) in a triple-zeta basis, and MP2 in a quadruple-zeta one, in the DFT code (13 atoms): 103 s on 8 vCPUs (AMD EPYC).", "PBE0-D3(BJ) single points of the two unrelaxed fragments, in the DFT code (5 atoms): 7 s on 4 vCPUs (AMD EPYC)."]}